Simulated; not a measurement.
{"formula": "ZnBr2", "space_group": "I4_1/acd", "property": "point defect", "of": {"defect": "Zn vacancy"}, "method": {"name": "HSE06 supercell at one k-point, with the atoms held where r²SCAN+rVV10 left them after a search in PBEsol, and corrected for its size", "program": "VASP 6.6.1, with our DFT code for the band gap and the permittivities, and pydefect 0.10.1 for the correction"}, "notes": ["Charges from +2 to −2 were calculated, in a supercell of 48 atoms whose images lie 11.2 Å apart. There, at one mean-value k-point, away from Γ, VASP relaxed 39 defect structures with PBEsol, and then, with r²SCAN+rVV10, the best at each charge that the defect held. A relaxation stops, often at its first step in the second functional, once it is predicted to gain under 4 meV more in the first or 8 meV in the second, and that gain is counted. One that runs out of steps may have up to 50 meV left. The size correction (after Kumagai and Oba) uses a static permittivity of 4.9 to 5.4 by axis.", "Only the nearest neighbours are listed, so longer bonds may be left out.", "The remaining notes are on the crystal's structure and ground state.", "The gap of a halide in r²SCAN+rVV10 is typically 25 to 35% too narrow, by our tests."], "caution": "Some of these results are doubtful; see the notes after them.", "structure": {"origin_choice": 2, "cell": {"a": 11.204, "c": 21.837}, "sites": [["Zn", "32g", 0.1159, 0.1244, 0.3128], ["Br", "16d", 0, 0.25, 0.0042], ["Br", "16e", 0.2429, 0, 0.25], ["Br", "32g", 0.0082, -0.0015, 0.8755]], "relaxed_in": "r²SCAN+rVV10", "starting_structure": "a measured one from the Crystallography Open Database"}, "values": {"host_band_gap_eV": 4.51, "stable_charges": [1, 0, -1, -2], "transition_levels": [{"charges": "+1/0", "above_valence_band_eV": 0.74, "below_conduction_band_eV": 3.77}, {"charges": "0/-1", "above_valence_band_eV": 1.63, "below_conduction_band_eV": 2.89}, {"charges": "-1/-2", "above_valence_band_eV": null, "below_conduction_band_eV": null}]}, "ground_state": {"method": "r²SCAN+rVV10", "program": "our DFT code", "energy_above_hull_meV_per_atom": 0, "magnetic_order": "none"}, "notes_on_the_results": {"notes": ["VASP then ran HSE06 on five of the defect's structures and on the perfect cell, with the atoms held. Those are the states that were stable in r²SCAN or might become so, and the hybrid hasn't tested any other charge. The valence-band top is the perfect cell's highest level, moved by r²SCAN's step from its k-point to the true top, and the gap of 4.5 eV is HSE06's by our DFT code.", "A hybrid can put a charge's structures and spins in another order than r²SCAN+rVV10 does, and tends to favour bonds between anions. So any other one that r²SCAN+rVV10 had relaxed was to be repeated too, if by r²SCAN+rVV10's differences of energy it would come within 0.2 eV of being stable in HSE06, or within 0.8 eV where it has more such bonds than r²SCAN+rVV10's choice. That added three runs, at a charge of +1 and 0, but none of them changes the stable states.", "As the Fermi level rises through the gap, the defect's charge goes from +1 to 0, then −1, then −2. (+1/0) lies 0.74 eV above the valence-band top and 3.77 eV below the conduction-band bottom. (0/−1) lies 1.63 eV above the valence-band top and 2.89 eV below the conduction-band bottom.", "At a charge of −2, one Zn atom nearby moves 2.4 Å, to lie between two empty sites, and then has 6 Br at 2.60 to 2.71 Å. At a charge of −1, with one unpaired electron and 97% of the atoms' spin on two Br, its 4 nearest Br (at first 2.41 Å away) move by up to 0.1 Å outwards and 0.4 Å inwards. At a charge of 0, one Br atom nearby moves 3.1 Å, into the empty site, and then has 2 Br at 2.53 Å. At a charge of +1, with one unpaired electron and 81% of the atoms' spin on two Br, one Br atom nearby moves 3.2 Å, into the empty site, and then has 2 Br at 2.53 to 2.57 Å.", "At a charge of +2 at least one starting structure didn't settle, or rearranged the whole cell, and is left out. At a charge of 0 or above, the vacancy's holes can bond the anions around it in many ways. So further starting structures brought those anions together, or moved one towards the empty site. The most promising new structures, if any, were also relaxed in r²SCAN+rVV10, and count where it finds them clearly lower. A still lower one isn't ruled out.", "HSE06 often makes so wide a gap too narrow, by a few tenths of an eV or, in the widest, by over 2 eV, so levels may lie further from one edge or both than is given, and one just inside the true gap may be missed.", "Another form of this crystal is 1 meV per atom lower, so this one may be unstable to a distortion that this supercell can't hold.", "At one or more charges, the potentials at the distant atoms, on which the correction for the supercell's size is aligned, disagree among themselves. So that correction is unusually uncertain there, and the values that it's likeliest to spoil aren't given."], "on_the_method": {"known_error": "This sort of defect wasn't checked systematically, but donors' levels deeper than 0.1 eV were 0.3 eV from measured ones on average, and anion vacancies' 0.5 eV."}}, "run_times": {"this_property": ["Our DFT code, r²SCAN single point (48 atoms, 2×2×2 k-mesh): 24 s on 4 vCPUs (AMD EPYC).", "Our DFT code, r²SCAN single point (48 atoms, 32 k-points): 14 s on 16 vCPUs (AMD EPYC).", "Our DFT code, r²SCAN single point with band energies, 3 runs (48 atoms): from 7 s (2×2×2 k-mesh, bands at 3 k-points) to 24 s (2×2×2 k-mesh, bands at 20 k-points) on 16 vCPUs (AMD EPYC), summing to 40 s.", "Our DFT code, HSE06 single point (48 atoms, 9 k-points): 2.9 min on 32 vCPUs (Intel Xeon).", "Our DFT code, r²SCAN DFPT Γ-point phonons, permittivity and Born charges with their ground state (48 atoms, 2×2×2 k-mesh, further k-points of its own for the field's response): 82 s on 16 vCPUs (AMD EPYC).", "pydefect, finite-size charge corrections, 36 runs: 1 to 4 s each on 4 vCPUs, summing to 79 s.", "Its runs, timed or not, include those on the perfect crystal, and the semilocal search for the defect's structures."]}}